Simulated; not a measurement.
{"formula": "La2Pd4GaAs3", "space_group": "P-4m2", "property": "electric field gradients and quadrupole couplings", "method": {"name": "r²SCAN", "program": "dft", "known_error": "In our tests on 74 crystals, 83 quadrupole couplings of various elements lay typically 10% from the measured ones, and within 25% four times in five, though small ones can be far off."}, "notes": ["The gradients are for atoms at rest. Vzz is the tensor's principal value of largest size. A coupling is the size of eQVzz/h, for the isotope's tabulated quadrupole moment Q (Stone, IAEA, INDC(NDS)-0833, 2021). A site's number counts its element's sites in the structure's order."], "caution": "Some of these results are doubtful; see the notes after them.", "structure": {"cell": {"a": 4.355, "c": 10.289}, "sites": [["La", "2g", 0, 0.5, 0.2447], ["Pd", "1a", 0, 0, 0], ["Pd", "1b", 0.5, 0.5, 0], ["Pd", "2g", 0, 0.5, 0.6254], ["Ga", "1c", 0.5, 0.5, 0.5], ["As", "1d", 0, 0, 0.5], ["As", "2g", 0, 0.5, 0.8658]], "relaxed_in": "r²SCAN", "starting_structure": "a calculated one from the Alexandria database"}, "values": {"sites": {"La": {"Vzz_1e21_V_per_m2": -4.3, "asymmetry": 0.34, "isotope": "139La", "quadrupole_coupling_size_MHz": 21.4, "highest_NQR_line_MHz": 4.54}, "Pd1": {"Vzz_1e21_V_per_m2": null}, "Pd2": {"Vzz_1e21_V_per_m2": null}, "Pd3": {"Vzz_1e21_V_per_m2": null}, "Ga": {"Vzz_1e21_V_per_m2": -7.65, "asymmetry": 0.0, "isotope": "69Ga", "quadrupole_coupling_size_MHz": 31.6, "highest_NQR_line_MHz": 15.8}, "As1": {"Vzz_1e21_V_per_m2": -9.06, "asymmetry": 0.0, "Vzz_axis": "along c", "isotope": "75As", "quadrupole_coupling_size_MHz": 68.1, "highest_NQR_line_MHz": 34.1}, "As2": {"Vzz_1e21_V_per_m2": 4.01, "asymmetry": 0.87, "Vzz_axis": "along c (towards a neighbouring Pd)", "isotope": "75As", "quadrupole_coupling_size_MHz": 30.1, "highest_NQR_line_MHz": 16.8}}}, "ground_state": {"method": "r²SCAN", "program": "dft", "energy_above_hull_meV_per_atom": 59, "magnetic_order": "none"}, "notes_on_the_results": {"notes": ["In 10²¹ V/m², Vzz comes out as +1.5 (asymmetry 0.00) at Pd1, +0.65 (asymmetry 0.00) at Pd2 and −2.52 (asymmetry 0.89) at Pd3. That isn't given as a value, since it's what is left of large parts that cancel, on which our codes have disagreed.", "By Löwdin's projections, As1's p orbital along the axis of Vzz holds 1.30 electrons, and the two across it 1.13 each on average; As2's p orbital along the axis of Vzz holds 1.20 electrons, and the two across it 1.26 each on average. These counts move charge from anions to cations, so they compare only between sites with like neighbours, and to about 0.03 electron. In our tests an imbalance of under 0.2 electron followed the gradient poorly.", "At La and Ga, a coarser mesh of k-points may change the gradient by up to a quarter, or by 0.04 × 10²¹ V/m² where it is small.", "Where the asymmetry is near 1, Vzz's sign and axis say little."]}, "run_times": {"this_property": ["r²SCAN single point with electric field gradients (10 atoms, 2,028 k-points): 34 s on 16 vCPUs (AMD EPYC).", "r²SCAN single point with electric field gradients (10 atoms, 968 k-points): 68 s on 4 vCPUs (AMD EPYC).", "r²SCAN single point (10 atoms, 432 k-points): 55 s on 4 vCPUs (AMD EPYC).", "Together these used 17 vCPU-minutes."]}}